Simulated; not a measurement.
{"formula": "YMgSn2", "space_group": "P4/mmm", "property": "optical response and colour of a metal", "method": {"name": "r²SCAN", "program": "dft", "known_error": "In our tests on 21 metals, its reflectance near 633 nm missed the measured one by 4 percentage points in the median, but by 19 to 28 in copper, TiN and AuAl₂, and in an earlier test by 38 in VN."}, "notes": ["The spectrum is that of independent particles, without local fields or spin–orbit coupling. The free electrons' damping isn't calculated, but taken as 0.1 eV. The transitions between bands are smeared by 0.1 eV, and their lifetimes, which would smooth peaks and dips, are left out.", "A reflectance is a flat surface's at normal incidence, and the colour is that of its mirror reflection in daylight. They and ε are means over polarisations. The film is free-standing and has that mean ε, and the sunlight is AM1.5G. The sphere is far smaller than the wavelength, and a value for a range is a mean over photon energy.", "The lowest plasmon is taken as the first energy at which ε₁ rises through zero with an ε₂ under 2, or under 5 if that zero is sharp. The strongest peak of energy loss can lie far higher. Over 8 eV ε₁ often grazes zero, so the plasmon can be many eV wide, and another zero could have counted. Its energy hasn't been tested against measurement."], "values": {"unscreened_plasma_energy_of_free_electrons_eV": 6.61, "least_unscreened_plasma_energy_over_polarisations_eV": 5.69, "polarisation_of_plasmon_and_onset": "across c", "lowest_plasmon_eV": 13.58, "interband_onset_eV": null, "reflectance_percent": {"450 nm": 59, "550 nm": 59, "633 nm": 63, "650 nm": 64}, "permittivity_at_633_nm": {"ε1": -8.5, "ε2": 14}, "interband_ε2": {"0.5 eV": 62, "0.75 eV": 57, "1 eV": 30, "1.25 eV": 26, "1.5 eV": 16, "2 eV": 14, "3 eV": 12, "5 eV": 8.6}, "plasmonic_quality_−ε1/ε2_at_633_nm": 0.61, "colour_CIELAB": {"L*": 82, "a*": 3, "b*": 0, "C*": 3}, "sunlight_absorbed_by_an_opaque_piece_percent": 29, "daylight_through_a_10_nm_film_percent": 28, "width_of_hyperbolic_range_eV": 0.0, "absorption_of_a_small_sphere_in_water_um2_per_um3": {"400 to 700 nm": 17, "700 to 1350 nm": 4.2}, "mean_interband_ε2_from_800_to_2500_nm": 38}, "structure": {"cell": {"a": 4.76, "c": 4.348}, "sites": [["Y", "1a", 0, 0, 0], ["Mg", "1c", 0.5, 0.5, 0], ["Sn", "2e", 0, 0.5, 0.5]], "relaxed_in": "r²SCAN", "starting_structure": "a calculated one from the Alexandria database"}, "ground_state": {"method": "r²SCAN", "program": "dft", "energy_above_hull_meV_per_atom": 53, "magnetic_order": "none"}, "notes_on_the_results": {"notes": ["The free electrons' plasma energy is 6.61 eV (7.0 across c and 5.7 along c). The plasmon is given for light polarised across c, where the crystal conducts best. With the transitions between bands, the lowest plasmon lies at 13.58 eV, where that polarisation's ε₁ rises through zero and ε₂, with the free electrons' part, is 0.19.", "For light polarised across c, the ε₂ of the transitions between bands is already over 1 at 0.3 eV, the lowest energy that is looked at, so no onset is given. A clear window, in which it stays under 1 just above the plasmon, is looked for only where the plasmon lies under 5 eV.", "At 633 nm, by axis, ε is −13 + 14i across c and 0.15 + 15i along c. Depending on the polarisation, it reflects 70% across c and 49% along c, a contrast of 22 points by the unrounded values.", "The absorption of a small sphere of it in water has no strong, clear peak between 0.5 and 5 eV, but rises to 60 μm² per μm³ by 5 eV. The sphere's plasmon needs ε₁ near −3.5 and a small ε₂.", "From 1.95 eV to 2.49 eV, ε₁ is negative for one polarisation and positive for another. But to count as hyperbolic it has to be larger in size than ε₂ in both, and no such range is 0.05 eV wide. Within that stretch it comes nearest at 2.34 eV, where ε is −8.2 + 14i across c and 1.1 + 17i along c.", "The remaining notes are on the crystal's structure and ground state.", "The crystal lies 53 meV per atom above another structure of this formula, one from OQMD in space group I-42m."]}, "run_times": {"this_property": ["r²SCAN single point with independent-particle optics (4 atoms, 588 k-points, 294-point k-mesh for the optics, 59 bands, k·p interpolation between the k-points): 19 s on 4 vCPUs (Intel Xeon)."]}}